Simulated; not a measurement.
{"formula": "AlF3", "space_group": "P4/mbm", "property": "dielectric response", "method": {"name": "r²SCAN perturbation theory, at 0 K", "program": "dft", "known_error": "In our tests against measurements, in r²SCAN, electronic permittivities of main-group and closed-shell compounds were typically 4% too high (65 crystals), and static ones under 20 were 4% off (85, mostly measured at room temperature)."}, "notes": ["The indices and the reflectance, at normal incidence, hold well below the gap and above the vibrations, and the polarisability is by Clausius and Mossotti's relation. A single permittivity is a mean over directions, and the single index and the reflectance follow from the mean electronic permittivity. The principal indices are listed lowest first, and the birefringence is their spread.", "Tensors have x along a and y in the plane of a and b, and a Born tensor is that of the atom at its site's listed position, with a row for each direction of the field. An element's sites are numbered in the structure's order.", "The listed frequencies are harmonic, at Γ and transverse, with each degenerate set given once. Stability away from Γ wasn't calculated.", "The remaining notes are on the crystal's structure and ground state.", "The gap of a halide in r²SCAN is typically 25 to 35% too narrow, by our tests."], "values": {"static_permittivity": 4.43, "electronic_permittivity": 1.83, "ionic_permittivity": 2.6, "refractive_index": 1.35, "principal_refractive_indices": [1.353, 1.353, 1.355], "birefringence": 0.002, "reflectance_below_the_gap": 0.023, "electronic_polarisability_Å3_per_formula_unit": 2.46, "static_permittivity_tensor": [[4.39, 0, 0], [0, 4.39, 0], [0, 0, 4.51]], "electronic_permittivity_tensor": [[1.83, 0, 0], [0, 1.83, 0], [0, 0, 1.84]], "born_charges_e": [{"site": "Al1", "mean": 2.91, "tensor": [[2.87, -0.22, 0], [-0.22, 2.87, 0], [0, 0, 2.98]]}, {"site": "Al2", "mean": 2.96, "tensor": [[2.84, 0.07, 0], [0.09, 3.06, 0], [0, 0, 2.98]]}, {"site": "F1", "mean": -0.99, "tensor": [[-0.68, 0.06, 0], [0.06, -0.68, 0], [0, 0, -1.6]]}, {"site": "F2", "mean": -0.97, "tensor": [[-1.11, 0.39, 0], [0.39, -1.11, 0], [0, 0, -0.69]]}, {"site": "F3", "mean": -0.99, "tensor": [[-0.65, -0.02, 0], [-0.02, -0.72, 0], [0, 0, -1.61]]}, {"site": "F4", "mean": -0.96, "tensor": [[-0.76, 0.17, 0], [0.19, -1.45, 0], [0, 0, -0.69]]}, {"site": "F5", "mean": -1.0, "tensor": [[-1.46, -0.36, 0], [-0.39, -0.85, 0], [0, 0, -0.69]]}], "infrared_active_frequencies_cm-1": [115, 152, 169, 192, 209, 228, 242, 247, 262, 263, 277, 304, 330, 338, 356, 378, 397, 508, 528, 568, 595, 653, 657, 658, 664, 727, 767], "permittivity_that_each_adds": [0.03, 0.0, 0.0, 0.0, 0.0, 0.0, 0.0, 0.01, 0.02, 0.01, 0.0, 0.0, 0.79, 0.65, 0.31, 0.02, 0.0, 0.0, 0.05, 0.05, 0.0, 0.23, 0.17, 0.02, 0.22, 0.0, 0.02], "other_optical_frequencies_cm-1": [102, 109, 115, 116, 121, 134, 149, 155, 161, 189, 192, 194, 200, 210, 230, 235, 240, 242, 244, 245, 247, 252, 254, 257, 260, 265, 280, 295, 305, 306, 308, 318, 319, 325, 327, 356, 384, 396, 423, 424, 460, 486, 497, 552, 556, 580, 581, 603, 634, 655, 655, 657, 659, 659, 663, 692, 714, 723, 743, 766], "highest_polar_longitudinal_frequency_cm-1": 811}, "measured": ["Measured on AlF3 (R-3c): refractive index 1.35 (at 500 nm).", "Measured on AlF3 (triclinic): refractive index 1.38 (at 589 nm).", "Measured on AlF3 (R-3c): static permittivity 6."], "structure": {"cell": {"a": 11.488, "c": 3.597}, "sites": [["Al", "2c", 0, 0.5, 0.5], ["Al", "8j", 0.0759, 0.208, 0.5], ["F", "2d", 0, 0.5, 0], ["F", "4h", 0.2845, 0.7845, 0.5], ["F", "8i", 0.0773, 0.2085, 0], ["F", "8j", 0.0002, 0.3446, 0.5], ["F", "8j", 0.0671, 0.8588, 0.5]], "relaxed_in": "r²SCAN", "starting_structure": "a calculated one from the Materials Project"}, "ground_state": {"method": "r²SCAN", "program": "dft", "energy_above_hull_meV_per_atom": 15, "magnetic_order": "none"}, "notes_on_the_results": {"notes": ["Of the 2.60 that the ions add to the mean permittivity, 0.79 comes from the vibration at 330 cm⁻¹ (kinetic energy 57% F and 43% Al), 0.65 from that at 338 cm⁻¹ (55% F and 45% Al) and 0.31 from that at 356 cm⁻¹ (54% F and 46% Al). The polar vibrations' mean frequency, weighted by what each adds and taken over inverse squares, is 381 cm⁻¹. That leaves out those under 330 cm⁻¹, which together add only 0.07.", "The lowest optical vibration's kinetic energy is 67% F and 33% Al, and the highest one's 59% F and 41% Al.", "The structure's symmetry forbids piezoelectricity.", "The remaining notes are on the crystal's structure and ground state.", "The crystal lies 15 meV per atom above another structure of this formula, a measured one (COD 1000467) in space group R-3c."]}, "run_times": {"this_property": ["r²SCAN DFPT Γ-point phonons, permittivity and Born charges with their ground state (40 atoms, 20 k-points, 20-point k-mesh for the density and further k-points of its own for the field's response): 45 s on 16 vCPUs (AMD EPYC)."]}}